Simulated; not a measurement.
{"formula": "Y4NiZn3", "space_group": "P4/mmm", "property": "Bader charges", "method": {"name": "r²SCAN, with Bader's analysis of the density", "program": "our DFT code", "known_error": "In our tests on over 100 crystals, our DFT code's and VASP's mean charges of an element differed by 0.01 e in the median, and by about 0.3 e at most, in perchlorates, where our DFT code's match a calculation with all the electrons."}, "notes": ["Sites are numbered by element in the order of the structure's list, and are given only where an element's atoms differ by 0.05 e or more.", "A Bader charge is not an oxidation state: in a salt it's usually smaller, and in an alloy it also counts how the atoms share the space.", "Our own script averages the atoms' charges, and gives any maximum of the density on a bond between two like atoms of a non-metal or metalloid to those atoms.", "Electrons between the atoms, as in an electride, count as an atom's unless the density has a maximum there."], "structure": {"cell": {"a": 3.508, "c": 14.108}, "sites": [["Y", "2g", 0, 0, 0.115], ["Y", "2g", 0, 0, 0.3721], ["Ni", "1c", 0.5, 0.5, 0], ["Zn", "1d", 0.5, 0.5, 0.5], ["Zn", "2h", 0.5, 0.5, 0.2454]], "relaxed_in": "r²SCAN", "starting_structure": "a calculated one from the Alexandria database"}, "values": {"mean_charges_e": {"Y": 1.48, "Ni": -1.67, "Zn": -1.41}, "charges_of_unlike_sites_e": {"Zn1": -1.46, "Zn2": -1.39}, "mean_basin_volumes_Å3": {"Y": 17.1, "Ni": 25.0, "Zn": 26.7}}, "ground_state": {"method": "r²SCAN", "program": "our DFT code", "energy_above_hull_meV_per_atom": 15, "magnetic_order": "none"}, "run_times": {"this_property": ["Our DFT code, r²SCAN single point with Bader charges (8 atoms, 512 k-points): 18 s on 4 vCPUs (AMD EPYC)."]}}